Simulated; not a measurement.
{"formula": "Cs5CrCl8", "space_group": "Cmmm", "property": "electric field gradients and quadrupole couplings", "method": {"name": "r²SCAN+U+rVV10 (U = 1 eV on Cr)", "program": "dft", "known_error": "In our tests on 74 crystals, none a known magnet or with a U, 83 quadrupole couplings lay typically 10% from the measured ones, but small ones can be far off, and in four salts with nearly degenerate d orbitals Fe's Mössbauer splittings were mostly 1.6 to 3 times too large."}, "notes": ["The gradients are for atoms at rest. Vzz is the tensor's principal value of largest size. A coupling is the size of eQVzz/h, for the isotope's tabulated quadrupole moment Q (Stone, IAEA, INDC(NDS)-0833, 2021). A site's number counts its element's sites in the structure's order.", "The gradients are those of the magnetic state, whose order, uneven filling of the orbitals or slight distortion can give a site a gradient or an asymmetry that the structure's symmetry forbids. Where it makes a site's atoms differ, the largest is given. An NQR line leaves out the hyperfine field of that order, which would split it.", "The remaining notes are on the crystal's structure and ground state.", "In our tests on five chlorides and bromides, the gap in r²SCAN with a U was up to 1.5 eV too narrow.", "r²SCAN+U+rVV10 can choose the wrong magnetic order, or give one to a crystal that really has none."], "caution": "Some of these results are doubtful; see the notes after them.", "values": {"sites": {"Cs1": {"Vzz_1e21_V_per_m2": 11.2, "asymmetry": 0.23, "isotope": "133Cs", "quadrupole_coupling_size_MHz": 0.932, "highest_NQR_line_MHz": 0.199}, "Cs2": {"Vzz_1e21_V_per_m2": -5.31, "asymmetry": 0.69, "isotope": "133Cs", "quadrupole_coupling_size_MHz": 0.44, "highest_NQR_line_MHz": 0.09}, "Cr": {"Vzz_1e21_V_per_m2": 1.13, "asymmetry": 0.03, "isotope": "53Cr", "quadrupole_coupling_size_MHz": 4.11, "highest_NQR_line_MHz": 2.06}, "Cl1": {"Vzz_1e21_V_per_m2": 0.38, "asymmetry": 0.86, "Vzz_axis": "along a", "isotope": "35Cl", "quadrupole_coupling_size_MHz": 0.755, "highest_NQR_line_MHz": 0.422}, "Cl2": {"Vzz_1e21_V_per_m2": 11.2, "asymmetry": 0.02, "Vzz_axis": "along b (towards a neighbouring Cr)", "isotope": "35Cl", "quadrupole_coupling_size_MHz": 22.2, "highest_NQR_line_MHz": 11.1}, "Cl3": {"Vzz_1e21_V_per_m2": 11.9, "asymmetry": 0.08, "Vzz_axis": "towards a neighbouring Cr", "isotope": "35Cl", "quadrupole_coupling_size_MHz": 23.6, "highest_NQR_line_MHz": 11.8}}}, "structure": {"cell": {"a": 9.697, "b": 13.202, "c": 9.428}, "sites": [["Cs", "2a", 0, 0, 0], ["Cs", "8m", 0.25, 0.25, 0.2548], ["Cr", "2d", 0, 0, 0.5], ["Cl", "4i", 0, 0.2565, 0], ["Cl", "4j", 0, 0.1812, 0.5], ["Cl", "8o", 0.1739, 0, 0.3225]], "relaxed_in": "r²SCAN+U+rVV10 (U = 1 eV on Cr)", "starting_structure": "a guess, made by putting other elements into another crystal's structure, and relaxing or resizing it with learned potentials"}, "ground_state": {"method": "r²SCAN+U+rVV10", "program": "dft", "energy_above_hull_meV_per_atom": 89, "magnetic_order": "ferromagnetic", "kind_of_order_is_decided_in_this_method": false}, "notes_on_the_results": {"notes": ["By Löwdin's projections, Cl1's p orbital along the axis of Vzz holds 1.83 electrons, and the two across it 1.85 each on average; Cl2's p orbital along the axis of Vzz holds 1.72 electrons, and the two across it 1.87 each on average; Cl3's p orbital along the axis of Vzz holds 1.72 electrons, and the two across it 1.88 each on average. These counts move charge from anions to cations, so they compare only between sites with like neighbours, and to about 0.03 electron. In our tests an imbalance of under 0.2 electron followed the gradient poorly.", "Where the asymmetry is near 1, Vzz's sign and axis say little.", "The remaining notes are on the crystal's structure and ground state.", "The magnetic order is undecided, since the lowest states are too close to rank with confidence. The spins lie 8.2 Å or more apart and hardly couple, so they would be paramagnetic at all but the lowest temperatures.", "The gap depends on the order: in r²SCAN+U+rVV10 and on the same k-points, another state, with opposed spins and no net moment, has a gap that is 0.05 eV wider."]}, "run_times": {"this_property": ["r²SCAN+U+rVV10 single point with electric field gradients (14 atoms, 64 k-points, spin-polarised): 31 s on 16 vCPUs (Intel Xeon).", "r²SCAN+U+rVV10 single point (14 atoms, 64 k-points, spin-polarised): 37 s on 16 vCPUs (Intel Xeon).", "Together these used 18 vCPU-minutes."]}}